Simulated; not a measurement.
{"formula": "PbS", "space_group": "Fm-3m", "property": "band gap under pressure", "method": {"name": "r²SCAN+rVV10, from cells of slightly less and more volume with the shape and atoms relaxed, at 0 K", "program": "dft", "known_error": "In our tests of r²SCAN on nine mostly stiff crystals without moments, the gap's dE/d ln V was on average 1.0 eV from the measured one and its dE/dP 7 meV per GPa, though a soft crystal's error per GPa can be many times that."}, "notes": ["The remaining notes are on the crystal's structure and ground state.", "The ground state's two gaps alone don't show whether spin–orbit coupling has inverted the bands.", "Without spin–orbit coupling, the gap in r²SCAN+rVV10 of a compound of Pb, Bi or Po can be far wider than the real one, as it is in PbTe and Bi₂Te₃.", "With spin–orbit coupling a gap in r²SCAN+rVV10 is usually too narrow, unless the bands are inverted, so it needn't be nearer the real one than the gap without."], "caution": "Some of these results are doubtful; see the notes after them.", "structure": {"cell": {"a": 5.941}, "sites": [["Pb", "4a", 0, 0, 0], ["S", "4b", 0.5, 0.5, 0.5]], "relaxed_in": "r²SCAN+rVV10", "starting_structure": "a calculated one from the Materials Project"}, "values": {"gap_slope_with_pressure_meV_per_GPa": -63.6, "gap_slope_with_log_volume_eV": 3.85, "least_direct_gap_slope_with_log_volume_eV": 3.85, "hydrostatic_bulk_modulus_GPa": 60.6}, "measured": ["The measured bulk modulus is 58.6 GPa (quoted by Schmitt, Treatise on Geophysics, 2015).", "Another published value of the bulk modulus is 51 GPa, by x-ray diffraction under pressure, on a powder (Knorr et al., arXiv:cond-mat/0210013, 2002).", "Crystals usually soften as they warm, so a modulus that is measured at room temperature tends to lie below the true one at 0 K.", "A bulk modulus that is fitted to volumes under pressure depends on how fast the fit lets it rise with pressure, and can be off by several per cent. At room temperature it also tends to lie below its value at 0 K.", "Measured: bulk modulus 62.2 GPa (300 K).", "Measured: bulk modulus 59.33 GPa (rock salt, single crystal, from stiffness constants).", "Measured: bulk modulus 52.9 GPa.", "Measured: pressure slope of the gap -91.5 meV/GPa (conduction minimum at L)."], "ground_state": {"method": "r²SCAN+rVV10", "program": "dft", "energy_above_hull_meV_per_atom": 0, "band_gap_eV": 0.58, "band_gap_with_spin_orbit_eV": 0.1, "magnetic_order": "none"}, "notes_on_the_results": {"notes": ["With 2% less and more volume (steps of 0.02 in ln V), and the shape and atoms relaxed, the pressure changes by +1.26 and −1.16 GPa, which is a bulk modulus of 60.6 GPa.", "The r²SCAN+rVV10 gap changes by −80 meV when squeezed and by +74 meV when stretched, so dE/d ln V is 3.85 eV and dE/dP is −63.6 meV per GPa.", "The gap stays direct, so the least direct gap has nearly the same slope.", "Spin–orbit coupling more than halves the gap in r²SCAN+rVV10, so these values, which leave it out, may be far off.", "The remaining notes are on the crystal's structure and ground state.", "The crystal's relaxation began in space group R3m with 2 atoms in the primitive cell, and ended within 0.03 Å of the higher symmetry of space group Fm-3m."]}, "run_times": {"this_property": ["r²SCAN+rVV10 relaxation in a fixed cell, 5 runs (2 atoms, 9×9×9 k-mesh, 1 step): 7 to 8 s each on 4 vCPUs (AMD EPYC), summing to 36 s.", "r²SCAN+rVV10 single point with band energies, 3 runs (2 atoms, 432 k-points, bands at 62 k-points): 6 s each on 4 vCPUs (AMD EPYC), summing to 18 s.", "Together these used 3.6 vCPU-minutes."]}}